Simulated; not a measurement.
{"formula": "YCu2ScO2Se2", "space_group": "P4mm", "property": "elastic stiffness", "method": {"name": "r²SCAN, from the stresses under strains of about 1% with the atoms relaxed, at 0 K", "program": "dft", "known_error": "In our tests of r²SCAN on semiconductors and insulators without moments, the bulk modulus was typically 6% from the measured one (167 crystals), and the shear modulus 4%, mostly too high (57)."}, "notes": ["The constants are the independent ones, in Voigt's notation, with x along a and y in the plane of a and b.", "The remaining notes are on the crystal's structure and ground state.", "r²SCAN puts Cu's and Ag's filled d levels too high, so such a compound's gap is typically 0.6 to 1.1 eV too narrow, and can close."], "structure": {"cell": {"a": 3.777, "c": 8.738}, "sites": [["Y", "1a", 0, 0, 0], ["Cu", "2c", 0.5, 0, 0.3764], ["Sc", "1b", 0.5, 0.5, 0.7583], ["O", "2c", 0.5, 0, 0.8634], ["Se", "1a", 0, 0, 0.5595], ["Se", "1b", 0.5, 0.5, 0.1841]], "relaxed_in": "r²SCAN", "starting_structure": "a calculated one from the Open Quantum Materials Database"}, "values": {"bulk_modulus_GPa": null, "shear_modulus_GPa": null, "young_modulus_GPa": null, "poisson_ratio": null, "elastically_stable": false, "elastic_constants_GPa": {"C11": 194, "C12": 54.7, "C13": 58.4, "C33": 127, "C44": -6.9, "C66": 53.6}, "density_g_per_cm3": 6.01}, "ground_state": {"method": "r²SCAN", "program": "dft", "energy_above_hull_meV_per_atom": 52, "magnetic_order": "none"}, "notes_on_the_results": {"notes": ["The crystal is mechanically unstable, and has no moduli: the strain ε₄ lowers its energy."]}, "run_times": {"this_property": ["r²SCAN relaxation in a fixed cell for the elastic constants (8 atoms, 144 k-points, 6 steps): 25 s on 16 vCPUs (AMD EPYC).", "r²SCAN relaxation in a fixed cell for the elastic constants, 4 runs (8 atoms, 144 k-points): from 18 s (3 steps) to 51 s (6 steps) on 4 vCPUs (AMD EPYC), summing to 2.2 min.", "Together these used 16 vCPU-minutes."]}}